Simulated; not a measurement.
{"formula": "SrIrSn5", "space_group": "P4/mmm", "property": "plasma frequency and Fermi velocity", "method": {"name": "r²SCAN", "program": "The DFT code and BoltzTraP2 26.3.1", "known_error": "In our tests on 28 metals, its plasma frequencies missed the measured ones by 13% in the median and were mostly too high, most of all in the magnets Fe and FeSn, at 1.7 and 2.6 times the measured."}, "notes": ["BoltzTraP2 interpolated the bands from 1890 irreducible k-points. The sums over the Fermi surface are at 300 K, without spin–orbit coupling. The plasma frequency is Drude's, unscreened. All electrons are taken to have one mean free path λ, which isn't calculated. Correlations that make electrons heavier are left out.", "The remaining notes are on the crystal's structure and ground state.", "r²SCAN puts grey tin, the reference for Sn, about 0.1 eV per atom too far below white tin, the metal (against the real difference in Mehl et al., arXiv:2010.07168). So a metal's formation energy can be about 0.1 eV too high for each Sn atom, as our fit to measured intermetallics also finds, with a wide scatter. That changes its energy above the hull only where elemental Sn is a competing phase."], "structure": {"cell": {"a": 4.728, "c": 7.886}, "sites": [["Sr", "1a", 0, 0, 0], ["Ir", "1b", 0, 0, 0.5], ["Sn", "1c", 0.5, 0.5, 0], ["Sn", "4i", 0, 0.5, 0.3086]], "relaxed_in": "r²SCAN", "starting_structure": "a calculated one from the Alexandria database"}, "values": {"plasma_frequency_eV": 3.97, "rms_fermi_velocity_1e5_m_per_s": 7.26, "resistivity_times_mean_free_path_1e-16_ohm_m2": 23.9, "lowest_plasma_frequency_eV": 3.78, "highest_plasma_frequency_eV": 4.06, "resistivity_times_mean_free_path_along_best_axis_1e-16_ohm_m2": 22.9, "resistivity_times_mean_free_path_along_worst_axis_1e-16_ohm_m2": 26.2}, "ground_state": {"method": "r²SCAN", "program": "dft", "energy_above_hull_meV_per_atom": 101, "magnetic_order": "none"}, "notes_on_the_results": {"notes": ["The plasma frequency is 4.06 eV in the ab plane and 3.78 along c, with a root mean square of 3.97. On their own k-mesh, these sums have 0.29 states per eV and atom at the Fermi level.", "The resistivity times λ is 22.9 × 10⁻¹⁶ Ω m² in the ab plane and 26.2 along c, with a harmonic mean of 23.9."]}, "run_times": {"this_property": ["r²SCAN single point with band energies, 2 runs (7 atoms, 294 k-points): 8 s (bands at 50 k-points) and 15 s (bands at 126 k-points) on 4 vCPUs.", "r²SCAN single point with band energies, 7 runs (7 atoms, 294 k-points): from 7 s (bands at 320 k-points) to 27 s (bands at 1,890 k-points) on 16 vCPUs, summing to 86 s.", "BoltzTraP2, band interpolation and Boltzmann transport, 5 runs (7 atoms, 5 bands): from 4 s (126 irreducible k-points) to 26 s (1,890 irreducible k-points) on 4 vCPUs, summing to 50 s.", "Together these used 28 vCPU-minutes."]}}